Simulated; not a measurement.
{"material": "Al on CdZnTe₂(110)", "family": "semiconductors under one contact", "design": {"semiconductor": "CdZnTe2", "face": "(110)", "contact": "Al"}, "name": "Al on CdZnTe₂(110)", "semiconductor": "CdZnTe2", "semiconductor_face": "(110)", "contact": "Al", "contact_structure": "fcc", "contact_space_group": "Fm-3m", "spin": "none, so any magnetic order is left out", "terminating_element": null, "segregated_element": null, "method": "Periodic cells of alternating semiconductor and contact, each with two interfaces and its own orientation of the contact, which takes the strain. The learned potential PET-MAD chose each cell's endings and arrangement. Our DFT code then relaxed all but the semiconductor's middle in r²SCAN (PAW, 480 eV). A barrier joins r²SCAN's Fermi level to the bulk's HSE06 band edges through the electrostatic potential in that middle, with spin–orbit coupling in the valence edge. It and the interface energy are means of the cell's two interfaces. The interface energy is against the bulk semiconductor and the strained contact, whose strain energy is the learned potential's, at the chemical potentials given, which are in the middle of any range that is left free, and against the pure element for any added atoms. That with no reservoir has each cell at the potentials that favour it least, of those that the two crystals allow with the difference between the two mixed elements held as given. A relaxation has settled once its forces are under 0.12 eV/Å and the next step promises under 0.03 eV, or once they are under 0.35 eV/Å and two steps have gained under 0.03 eV.", "check_against_measurements": {"summary": "The calculated electron barriers were compared with 84 published values, for cleanly laid metals and a few silicides on 16 semiconductors, and their difference between two semiconductors under one contact was 0.42 eV off (root mean square), or 0.38 eV without two partly finished cases. Diamond, SiC, GaN and ZnO were then set aside, as their barriers had been 0.6 to 1.2 eV off in separate checks of changing the contact, and on the other eleven it was 0.30 eV off, against 0.58 eV for predicting none, with barriers that were 0.16 eV too low on average, and nearly 0.4 eV on ZnS, ZnTe and CdTe. The difference between two contacts on one III–V crystal was worse than predicting none, and so was that between two nitrides or other such compounds on Si or Ge. On Ge, counting a later comparison, six of the seven contacts that were calculated under 0.35 eV measure 0.49 to 0.60. The ordered alloys, InAs, GaSb, AlSb, AlP, BP, BAs, BeTe, CdSe, the polar faces of CdS, compound contacts on any of these but Si and Ge, hole barriers, interface energies and the effect of changing the face are unchecked.", "properties": {"electron barrier": {"bar": "missed, with an error in a change of 0.42 eV, against a bar of 0.40 and 1.50 for predicting no change, once two partly finished cases are counted", "least_change_taken_as_resolved": "0.45 eV"}}, "failed": {"a barrier's change between two contacts on one III–V crystal": "an error in a change of 0.22 eV, against a bar of 0.40 and 0.17 for predicting no change", "a barrier's change between two nitrides or other such compounds on Si or Ge": "an error in a change of 0.36 eV, against a bar of 0.40 and 0.26 for predicting no change"}}, "notes": ["every interface is clean and at 0 K; the search lets the outer 3 to 4 Å of each crystal mix, which for a reactive metal can take up most or all of the contact, as that may be only 11 Å thick", "the search is short and can miss the lowest arrangement, and the barriers have no image lowering or band bending", "the k-mesh is shifted to leave out the zone's centre, so states at a band's very edge aren't sampled; a negative barrier means that the Fermi level lies in the band, and its size is rough", "VASP supplied the band edges' small steps from the k-mesh to the true extrema, and the spin–orbit shift", "the two mixed elements' chemical potentials differ as the energies of formation of CdTe and ZnTe do, or as nearly as the contact allows", "CdZnTe₂ is an ordered crystal, which stands for the alloy with equal parts", "a parent compound's calculated gap is 0.2 to 0.4 eV too narrow, so this crystal's is probably narrower than the real alloy's"], "caution": "Some of these results are doubtful; see the notes after them.", "electron_barrier_eV": 0.64, "hole_barrier_eV": 0.84, "hse06_band_gap_eV": 1.48, "interface_energy_J_per_m2": 0.81, "interface_energy_with_no_reservoir_J_per_m2": 1.13, "values_are": "means over the cells", "cells_without_a_result": 0, "barrier_standard_error_eV": 0.13, "barrier_standard_error_is": "from these cells' scatter", "chemical_potentials_against_the_elements_eV": {"Cd": -0.56, "Zn": -0.56, "Te": -0.56, "Al": 0.0}, "cells": [{"contact_face": "(111)", "contact_strains_percent": [4.4, -1.1], "area_angstrom2": 114.0, "formula": "Al90Cd25Te57Zn24", "electron_barrier_eV": 0.71, "hole_barrier_eV": 0.77, "interface_energy_J_per_m2": 0.78, "rough_electron_barriers_at_the_semiconductors_upper_and_lower_faces_from_the_field_in_its_middle_eV": [0.85, 0.56], "k_mesh": [4, 2, 1], "largest_force_eV_per_angstrom": 0.05, "relaxation_settled": true, "thickest_mixed_layer_angstrom": 0.9, "contact_atoms": 90, "contact_atoms_over_3.6_angstrom_from_the_semiconductors": 66, "structure_from_the_learned_potential": {"lattice_angstrom": [[4.468, 6.376, 0.0], [-13.403, 6.376, 0.0], [6.707, -1.488, 43.969]], "species": ["Al", "Al", "Al", "Al", "Al", "Al", "Al", "Al", "Al", "Al", "Al", "Al", "Al", "Al", "Al", "Al", "Al", "Al", "Al", "Al", "Al", "Al", "Al", "Al", "Al", "Al", "Al", "Al", "Al", "Al", "Cd", "Al", "Te", "Te", "Te", "Te", "Te", "Te", "Te", "Te", "Zn", "Zn", "Zn", "Zn", "Cd", "Cd", "Cd", "Te", "Cd", "Te", "Te", "Te", "Zn", "Te", "Zn", "Te", "Zn", "Te", "Zn", "Te", "Te", "Cd", "Te", "Cd", "Te", "Cd", "Te", "Cd", "Zn", "Te", "Zn", "Te", "Zn", "Te", "Zn", "Te", "Te", "Cd", "Te", "Cd", "Te", "Cd", "Te", "Cd", "Zn", "Te", "Zn", "Te", "Zn", "Te", "Zn", "Te", "Te", "Cd", "Te", "Cd", "Te", "Cd", "Te", "Cd", "Zn", "Te", "Zn", "Te", "Zn", "Te", "Zn", "Te", "Te", "Cd", "Te", "Cd", "Te", "Cd", "Te", "Cd", "Zn", "Te", "Zn", "Te", "Te", "Te", "Zn", "Zn", "Cd", "Cd", "Cd", "Cd", "Te", "Te", "Te", "Te", "Te", "Te", "Te", "Te", "Al", "Te", "Al", "Al", "Al", "Al", "Al", "Al", "Al", "Al", "Al", "Al", "Al", "Al", "Al", "Al", "Al", "Al", "Al", "Al", "Al", "Al", "Al", "Al", "Al", "Al", "Al", "Al", "Al", "Al", "Al", "Al", "Al", "Al", "Al", "Al", "Al", "Al", "Al", "Al", "Al", "Al", "Al", "Al", "Al", "Al", "Al", "Al", "Al", "Al", "Al", "Al", "Al", "Al", "Al", "Al", "Al", "Al", "Al", "Al"], "cartesian_positions_angstrom": [[-11.135, 9.121, -18.655], [-6.395, 7.964, -18.685], [-2.368, 3.993, -18.708], [-1.619, 6.828, -18.633], [-9.181, 7.168, -18.648], [1.215, 7.599, -18.626], [-0.519, 1.979, -18.641], [-8.326, 9.976, -18.56], [3.131, 5.569, -18.516], [-5.236, 3.22, -18.553], [-5.465, 10.758, -18.564], [-4.413, 5.964, -18.545], [-3.547, 8.814, -18.548], [-11.966, 6.359, -18.523], [0.356, 4.784, -18.491], [-7.172, 5.149, -18.492], [-3.782, 4.277, -16.402], [-0.422, 8.009, -16.39], [-10.034, 10.183, -16.343], [-3.182, 7.197, -16.359], [-7.944, 8.306, -16.372], [0.687, 2.971, -16.331], [-1.282, 5.219, -16.323], [-7.039, 11.128, -16.336], [-5.27, 9.023, -16.293], [1.494, 5.992, -16.274], [-8.745, 5.654, -16.301], [-5.99, 6.379, -16.267], [-0.222, 0.382, -16.243], [-10.712, 7.51, -16.215], [-2.168, 2.233, -15.371], [-2.234, 9.013, -14.493], [-8.719, 11.239, -14.203], [-5.092, 4.833, -14.145], [0.274, 4.689, -14.117], [-4.453, 10.536, -14.061], [-11.072, 7.869, -12.633], [-6.85, 7.933, -12.5], [-2.194, 1.614, -12.429], [-2.244, 7.667, -12.196], [0.078, 0.235, -12.08], [-8.948, 6.41, -12.054], [0.172, 6.437, -12.051], [-4.721, 6.513, -12.006], [-11.089, 9.456, -10.263], [-6.795, 9.497, -10.161], [-2.2, 3.241, -10.099], [-8.955, 11.327, -10.027], [-2.265, 9.56, -10.021], [-4.495, 4.895, -9.96], [0.093, 4.868, -9.96], [-8.996, 4.836, -9.96], [-8.96, 6.389, -7.779], [-6.734, 7.857, -7.849], [-4.503, 6.407, -7.759], [-2.231, 7.815, -7.816], [-13.392, 6.4, -7.786], [-11.166, 7.879, -7.884], [0.036, 6.392, -7.771], [-2.224, 1.502, -7.857], [-8.936, 4.912, -5.585], [-6.702, 9.564, -5.585], [-4.468, 4.912, -5.585], [-6.702, 3.188, -5.585], [-8.936, 11.288, -5.585], [2.234, 3.188, -5.585], [0.0, 4.912, -5.585], [-2.234, 3.188, -5.585], [-8.936, 6.376, -3.351], [-6.702, 7.841, -3.351], [-4.468, 6.376, -3.351], [-2.234, 7.841, -3.351], [-13.403, 6.376, -3.351], [-11.169, 7.841, -3.351], [0.0, 6.376, -3.351], [-2.234, 1.464, -3.351], [-8.936, 4.912, -1.117], [-6.702, 9.564, -1.117], [-4.468, 4.912, -1.117], [-6.702, 3.188, -1.117], [-8.936, 11.288, -1.117], [2.234, 3.188, -1.117], [0.0, 4.912, -1.117], [-2.234, 3.188, -1.117], [-8.936, 6.376, 1.117], [-6.702, 7.841, 1.117], [-4.468, 6.376, 1.117], [-2.234, 7.841, 1.117], [-13.403, 6.376, 1.117], [-11.169, 7.841, 1.117], [0.0, 6.376, 1.117], [-2.234, 1.464, 1.117], [-8.936, 4.912, 3.351], [-6.702, 9.564, 3.351], [-4.468, 4.912, 3.351], [-6.702, 3.188, 3.351], [-8.936, 11.288, 3.351], [2.234, 3.188, 3.351], [0.0, 4.912, 3.351], [-2.234, 3.188, 3.351], [-8.936, 6.376, 5.585], [-6.702, 7.841, 5.585], [-4.468, 6.376, 5.585], [-2.234, 7.841, 5.585], [-13.403, 6.376, 5.585], [-11.169, 7.841, 5.585], [0.0, 6.376, 5.585], [-2.234, 1.464, 5.585], [-8.944, 4.926, 7.837], [-6.696, 9.566, 7.815], [-4.473, 4.886, 7.756], [-6.718, 3.192, 7.807], [-8.928, 11.306, 7.85], [2.247, 3.191, 7.808], [0.02, 4.924, 7.829], [-2.21, 3.207, 7.791], [0.013, 0.091, 10.05], [-2.27, 7.805, 9.999], [-4.509, 6.33, 9.976], [-6.723, 7.836, 10.033], [-2.23, 1.482, 10.029], [-11.122, 7.827, 10.046], [-0.016, 6.375, 10.08], [-8.894, 6.269, 10.162], [-2.194, 3.502, 11.966], [2.126, 3.441, 11.988], [-6.73, 3.302, 12.075], [-6.518, 9.606, 12.208], [-4.514, 4.994, 12.202], [-8.878, 11.309, 12.328], [0.006, 5.155, 12.416], [-8.904, 5.02, 12.484], [-2.316, 7.663, 14.465], [-2.321, 1.883, 14.464], [-6.973, 7.911, 14.492], [-11.322, 8.242, 14.502], [-9.064, 11.767, 15.002], [-4.945, 4.837, 15.721], [-4.716, 7.577, 15.823], [-0.801, 5.815, 16.082], [-0.167, 1.545, 16.117], [1.929, 6.036, 16.215], [-7.612, 9.804, 16.246], [-11.3, 6.131, 16.278], [-2.455, 3.815, 16.293], [-10.317, 9.872, 16.3], [-2.55, 9.523, 16.347], [-4.936, 10.672, 16.436], [-0.44, 3.504, 18.259], [-11.842, 7.986, 18.404], [-5.14, 4.984, 18.46], [-4.273, 7.754, 18.44], [-9.055, 8.854, 18.475], [0.37, 6.467, 18.477], [-1.375, 0.792, 18.473], [-9.791, 6.149, 18.527], [-2.319, 5.706, 18.51], [-7.059, 6.962, 18.629], [-8.311, 11.647, 18.533], [-1.518, 8.483, 18.574], [-6.26, 9.714, 18.593], [2.23, 4.406, 18.599], [-3.261, 2.829, 18.61], [-7.887, 4.214, 18.694], [-7.908, 10.095, 20.79], [-8.696, 7.321, 20.866], [-9.569, 4.546, 20.862], [3.536, 5.702, 20.811], [-10.688, 9.249, 20.798], [-11.525, 6.502, 20.771], [0.728, 4.894, 20.826], [-0.075, 2.119, 20.701], [-1.185, 6.88, 20.824], [-2.01, 4.092, 20.751], [-2.873, 1.291, 20.834], [-3.133, 8.911, 20.828], [-3.959, 6.117, 20.804], [-4.836, 3.347, 20.802], [-5.87, 8.13, 20.844], [-6.716, 5.35, 20.894], [-9.506, 10.459, 23.062], [-10.364, 7.678, 23.089], [-6.698, 11.278, 23.108], [1.971, 6.074, 23.111], [1.109, 3.286, 23.093], [0.269, 0.514, 23.072], [-0.843, 5.247, 23.1], [-1.663, 2.5, 23.075], [-2.776, 7.288, 23.088], [-3.621, 4.476, 23.073], [0.002, 8.101, 23.08], [-4.729, 9.31, 23.126], [-5.556, 6.482, 23.115], [-6.418, 3.698, 23.15], [-7.479, 8.513, 23.075], [-8.365, 5.689, 23.084]]}, "structure_relaxed_in_r2scan": {"lattice_angstrom": [[4.468, 6.376, 0.0], [-13.403, 6.376, 0.0], [6.647, -1.503, 44.05]], "species": ["Al", "Al", "Al", "Al", "Al", "Al", "Al", "Al", "Al", "Al", "Al", "Al", "Al", "Al", "Al", "Al", "Al", "Al", "Al", "Al", "Al", "Al", "Al", "Al", "Al", "Al", "Al", "Al", "Al", "Al", "Cd", "Al", "Te", "Te", "Te", "Te", "Te", "Te", "Te", "Te", "Zn", "Zn", "Zn", "Zn", "Cd", "Cd", "Cd", "Te", "Cd", "Te", "Te", "Te", "Zn", "Te", "Zn", "Te", "Zn", "Te", "Zn", "Te", "Te", "Cd", "Te", "Cd", "Te", "Cd", "Te", "Cd", "Zn", "Te", "Zn", "Te", "Zn", "Te", "Zn", "Te", "Te", "Cd", "Te", "Cd", "Te", "Cd", "Te", "Cd", "Zn", "Te", "Zn", "Te", "Zn", "Te", "Zn", "Te", "Te", "Cd", "Te", "Cd", "Te", "Cd", "Te", "Cd", "Zn", "Te", "Zn", "Te", "Zn", "Te", "Zn", "Te", "Te", "Cd", "Te", "Cd", "Te", "Cd", "Te", "Cd", "Zn", "Te", "Zn", "Te", "Te", "Te", "Zn", "Zn", "Cd", "Cd", "Cd", "Cd", "Te", "Te", "Te", "Te", "Te", "Te", "Te", "Te", "Al", "Te", "Al", "Al", "Al", "Al", "Al", "Al", "Al", "Al", "Al", "Al", "Al", "Al", "Al", "Al", "Al", "Al", "Al", "Al", "Al", "Al", "Al", "Al", "Al", "Al", "Al", "Al", "Al", "Al", "Al", "Al", "Al", "Al", "Al", "Al", "Al", "Al", "Al", "Al", "Al", "Al", "Al", "Al", "Al", "Al", "Al", "Al", "Al", "Al", "Al", "Al", "Al", "Al", "Al", "Al", "Al", "Al", "Al", "Al"], "cartesian_positions_angstrom": [[-11.106, 9.115, -18.687], [-6.367, 7.953, -18.698], [-2.351, 3.983, -18.699], [-1.573, 6.81, -18.642], [-9.128, 7.172, -18.671], [1.245, 7.568, -18.655], [-0.481, 1.973, -18.664], [-8.314, 9.957, -18.59], [3.133, 5.554, -18.557], [-5.179, 3.206, -18.572], [-5.446, 10.734, -18.553], [-4.405, 5.972, -18.584], [-3.511, 8.789, -18.592], [-11.944, 6.337, -18.586], [0.375, 4.752, -18.533], [-7.158, 5.141, -18.542], [-3.784, 4.288, -16.401], [-0.445, 8.012, -16.376], [-10.031, 10.184, -16.356], [-3.181, 7.191, -16.367], [-7.977, 8.322, -16.361], [0.674, 3.006, -16.349], [-1.286, 5.206, -16.339], [-7.051, 11.119, -16.313], [-5.26, 9.014, -16.302], [1.508, 5.971, -16.312], [-8.747, 5.67, -16.316], [-6.02, 6.375, -16.319], [-0.203, 0.383, -16.256], [-10.746, 7.497, -16.353], [-2.172, 2.204, -15.406], [-2.279, 9.028, -14.54], [-8.77, 11.235, -14.192], [-5.124, 4.841, -14.177], [0.256, 4.756, -14.128], [-4.488, 10.557, -14.084], [-11.104, 7.902, -12.564], [-6.854, 7.93, -12.471], [-2.203, 1.629, -12.436], [-2.256, 7.688, -12.231], [0.061, 0.25, -12.046], [-8.977, 6.479, -11.97], [0.162, 6.463, -12.023], [-4.721, 6.522, -11.989], [-11.101, 9.467, -10.227], [-6.801, 9.508, -10.156], [-2.202, 3.243, -10.112], [-8.961, 11.325, -10.005], [-2.268, 9.55, -10.051], [-4.5, 4.887, -9.955], [0.082, 4.879, -9.943], [-8.997, 4.832, -9.945], [-8.959, 6.388, -7.777], [-6.732, 7.858, -7.842], [-4.502, 6.406, -7.765], [-2.235, 7.825, -7.818], [-13.397, 6.401, -7.783], [-11.168, 7.872, -7.862], [0.032, 6.401, -7.768], [-2.224, 1.51, -7.855], [-8.936, 4.912, -5.585], [-6.702, 9.564, -5.585], [-4.468, 4.912, -5.585], [-6.702, 3.188, -5.585], [-8.936, 11.288, -5.585], [2.234, 3.188, -5.585], [0.0, 4.912, -5.585], [-2.234, 3.188, -5.585], [-8.936, 6.376, -3.351], [-6.702, 7.841, -3.351], [-4.468, 6.376, -3.351], [-2.234, 7.841, -3.351], [-13.403, 6.376, -3.351], [-11.169, 7.841, -3.351], [0.0, 6.376, -3.351], [-2.234, 1.464, -3.351], [-8.936, 4.912, -1.117], [-6.702, 9.564, -1.117], [-4.468, 4.912, -1.117], [-6.702, 3.188, -1.117], [-8.936, 11.288, -1.117], [2.234, 3.188, -1.117], [0.0, 4.912, -1.117], [-2.234, 3.188, -1.117], [-8.936, 6.376, 1.117], [-6.702, 7.841, 1.117], [-4.468, 6.376, 1.117], [-2.234, 7.841, 1.117], [-13.403, 6.376, 1.117], [-11.169, 7.841, 1.117], [0.0, 6.376, 1.117], [-2.234, 1.464, 1.117], [-8.936, 4.912, 3.351], [-6.702, 9.564, 3.351], [-4.468, 4.912, 3.351], [-6.702, 3.188, 3.351], [-8.936, 11.288, 3.351], [2.234, 3.188, 3.351], [0.0, 4.912, 3.351], [-2.234, 3.188, 3.351], [-8.936, 6.376, 5.585], [-6.702, 7.841, 5.585], [-4.468, 6.376, 5.585], [-2.234, 7.841, 5.585], [-13.403, 6.376, 5.585], [-11.169, 7.841, 5.585], [0.0, 6.376, 5.585], [-2.234, 1.464, 5.585], [-8.941, 4.919, 7.826], [-6.699, 9.564, 7.821], [-4.471, 4.884, 7.75], [-6.718, 3.189, 7.812], [-8.927, 11.306, 7.841], [2.247, 3.194, 7.808], [0.019, 4.922, 7.82], [-2.212, 3.202, 7.8], [0.014, 0.105, 10.028], [-2.264, 7.803, 10.0], [-4.507, 6.331, 9.969], [-6.718, 7.832, 10.032], [-2.231, 1.482, 10.035], [-11.112, 7.818, 10.031], [-0.015, 6.367, 10.079], [-8.884, 6.254, 10.155], [-2.183, 3.506, 11.966], [2.146, 3.441, 11.951], [-6.722, 3.313, 12.063], [-6.52, 9.584, 12.22], [-4.502, 4.994, 12.192], [-8.868, 11.304, 12.287], [0.025, 5.136, 12.4], [-8.906, 5.005, 12.463], [-2.266, 7.644, 14.476], [-2.3, 1.879, 14.5], [-6.94, 7.911, 14.524], [-11.318, 8.238, 14.487], [-9.064, 11.726, 14.943], [-4.962, 4.81, 15.71], [-4.667, 7.528, 15.797], [-0.782, 5.806, 16.162], [-0.145, 1.466, 16.122], [1.975, 6.022, 16.259], [-7.609, 9.836, 16.214], [-11.317, 6.134, 16.226], [-2.474, 3.819, 16.295], [-10.322, 9.863, 16.272], [-2.58, 9.509, 16.331], [-4.935, 10.693, 16.442], [-0.448, 3.585, 18.303], [-11.884, 8.037, 18.393], [-5.124, 4.992, 18.459], [-4.294, 7.747, 18.438], [-9.063, 8.872, 18.472], [0.39, 6.471, 18.53], [-1.329, 0.824, 18.501], [-9.851, 6.156, 18.512], [-2.336, 5.719, 18.533], [-7.048, 6.96, 18.555], [-8.278, 11.661, 18.517], [-1.517, 8.483, 18.568], [-6.291, 9.727, 18.575], [2.28, 4.428, 18.582], [-3.241, 2.851, 18.606], [-7.88, 4.225, 18.675], [-7.906, 10.101, 20.798], [-8.689, 7.323, 20.838], [-9.567, 4.562, 20.865], [3.529, 5.709, 20.823], [-10.708, 9.251, 20.808], [-11.522, 6.507, 20.782], [0.74, 4.889, 20.841], [-0.078, 2.137, 20.719], [-1.199, 6.899, 20.842], [-2.011, 4.105, 20.772], [-2.878, 1.298, 20.843], [-3.17, 8.901, 20.813], [-3.961, 6.107, 20.832], [-4.84, 3.365, 20.814], [-5.892, 8.117, 20.825], [-6.726, 5.356, 20.876], [-9.538, 10.447, 23.11], [-10.369, 7.684, 23.117], [-6.712, 11.241, 23.14], [1.929, 6.063, 23.132], [1.082, 3.279, 23.131], [0.256, 0.508, 23.127], [-0.875, 5.257, 23.124], [-1.688, 2.495, 23.104], [-2.791, 7.29, 23.123], [-3.639, 4.479, 23.139], [-0.007, 8.099, 23.126], [-4.737, 9.296, 23.129], [-5.577, 6.475, 23.136], [-6.456, 3.688, 23.184], [-7.504, 8.496, 23.113], [-8.372, 5.689, 23.115]]}}, {"contact_face": "(100)", "contact_strains_percent": [5.2, -2.9], "area_angstrom2": 114.0, "formula": "Al97Cd21Te48Zn20", "electron_barrier_eV": 0.52, "hole_barrier_eV": 0.96, "interface_energy_J_per_m2": 0.84, "k_mesh": [4, 2, 1], "largest_force_eV_per_angstrom": 0.07, "relaxation_settled": true, "thickest_mixed_layer_angstrom": 0.0, "contact_atoms": 97, "contact_atoms_over_3.6_angstrom_from_the_semiconductors": 72, "structure_from_the_learned_potential": {"lattice_angstrom": [[4.468, 6.376, 0.0], [-13.403, 6.376, 0.0], [-3.57, -2.397, 40.143]], "species": ["Al", "Al", "Al", "Al", "Al", "Al", "Al", "Al", "Al", "Al", "Al", "Al", "Al", "Al", "Al", "Al", "Al", "Al", "Al", "Al", "Al", "Al", "Al", "Al", "Al", "Al", "Al", "Al", "Te", "Te", "Te", "Te", "Te", "Te", "Te", "Te", "Cd", "Cd", "Cd", "Cd", "Zn", "Te", "Zn", "Te", "Zn", "Te", "Zn", "Te", "Te", "Cd", "Te", "Cd", "Te", "Cd", "Te", "Cd", "Zn", "Te", "Zn", "Te", "Zn", "Te", "Zn", "Te", "Te", "Cd", "Te", "Cd", "Te", "Cd", "Te", "Cd", "Zn", "Te", "Zn", "Te", "Zn", "Te", "Zn", "Te", "Te", "Cd", "Te", "Cd", "Te", "Cd", "Te", "Cd", "Zn", "Te", "Zn", "Te", "Zn", "Te", "Zn", "Te", "Te", "Cd", "Te", "Cd", "Te", "Cd", "Te", "Cd", "Zn", "Zn", "Zn", "Te", "Zn", "Te", "Te", "Te", "Te", "Te", "Te", "Cd", "Te", "Al", "Al", "Al", "Al", "Al", "Al", "Al", "Al", "Al", "Al", "Al", "Al", "Al", "Al", "Al", "Al", "Al", "Al", "Al", "Al", "Al", "Al", "Al", "Al", "Al", "Al", "Al", "Al", "Al", "Al", "Al", "Al", "Al", "Al", "Al", "Al", "Al", "Al", "Al", "Al", "Al", "Al", "Al", "Al", "Al", "Al", "Al", "Al", "Al", "Al", "Al", "Al", "Al", "Al", "Al", "Al", "Al", "Al", "Al", "Al", "Al", "Al", "Al", "Al", "Al", "Al", "Al", "Al", "Al"], "cartesian_positions_angstrom": [[-9.976, 4.869, -16.205], [-0.117, 0.744, -16.062], [-4.075, 5.807, -16.141], [-2.091, 8.926, -16.087], [1.518, 6.742, -16.147], [-0.805, 3.517, -16.151], [-4.861, 8.51, -16.073], [-3.553, 3.032, -16.136], [2.241, 4.023, -16.007], [-1.366, 6.282, -16.032], [-7.708, 8.019, -15.978], [-8.394, 10.757, -16.003], [-7.124, 5.288, -16.04], [-10.588, 7.646, -16.121], [-5.269, 4.21, -14.286], [0.866, 2.485, -14.291], [-5.782, 6.84, -14.181], [-6.57, 9.744, -13.998], [-3.804, 9.917, -14.03], [-11.535, 6.072, -14.162], [-2.302, 4.203, -13.978], [-0.223, 7.908, -14.039], [-8.768, 6.179, -14.073], [2.911, 6.137, -13.937], [0.297, 5.162, -14.127], [-9.502, 8.93, -13.932], [-8.736, 11.094, -12.708], [-3.859, 5.805, -12.568], [-2.434, 1.903, -12.446], [-2.463, 8.155, -12.353], [-7.255, 7.747, -12.094], [-11.412, 7.995, -12.069], [-0.069, 5.177, -10.222], [-8.905, 11.212, -10.011], [-9.016, 5.026, -10.168], [-4.458, 4.952, -10.049], [-6.815, 3.351, -9.918], [2.039, 3.444, -9.813], [-6.581, 9.572, -9.825], [-2.109, 3.319, -9.897], [-8.967, 6.271, -7.861], [-6.724, 7.749, -7.75], [-4.431, 6.417, -7.782], [-2.217, 7.868, -7.82], [-13.387, 6.442, -7.769], [-11.161, 7.848, -7.816], [-0.016, 6.318, -7.859], [-2.24, 1.449, -7.826], [-8.936, 4.912, -5.585], [-6.702, 9.564, -5.585], [-4.468, 4.912, -5.585], [-6.702, 3.188, -5.585], [-8.936, 11.288, -5.585], [2.234, 3.188, -5.585], [0.0, 4.912, -5.585], [-2.234, 3.188, -5.585], [-8.936, 6.376, -3.351], [-6.702, 7.841, -3.351], [-4.468, 6.376, -3.351], [-2.234, 7.841, -3.351], [-13.403, 6.376, -3.351], [-11.169, 7.841, -3.351], [0.0, 6.376, -3.351], [-2.234, 1.464, -3.351], [-8.936, 4.912, -1.117], [-6.702, 9.564, -1.117], [-4.468, 4.912, -1.117], [-6.702, 3.188, -1.117], [-8.936, 11.288, -1.117], [2.234, 3.188, -1.117], [0.0, 4.912, -1.117], [-2.234, 3.188, -1.117], [-8.936, 6.376, 1.117], [-6.702, 7.841, 1.117], [-4.468, 6.376, 1.117], [-2.234, 7.841, 1.117], [-13.403, 6.376, 1.117], [-11.169, 7.841, 1.117], [0.0, 6.376, 1.117], [-2.234, 1.464, 1.117], [-8.936, 4.912, 3.351], [-6.702, 9.564, 3.351], [-4.468, 4.912, 3.351], [-6.702, 3.188, 3.351], [-8.936, 11.288, 3.351], [2.234, 3.188, 3.351], [0.0, 4.912, 3.351], [-2.234, 3.188, 3.351], [-8.936, 6.376, 5.585], [-6.702, 7.841, 5.585], [-4.468, 6.376, 5.585], [-2.234, 7.841, 5.585], [-13.403, 6.376, 5.585], [-11.169, 7.841, 5.585], [0.0, 6.376, 5.585], [-2.234, 1.464, 5.585], [-8.907, 4.942, 7.81], [-6.62, 9.569, 7.78], [-4.44, 4.874, 7.791], [-6.696, 3.146, 7.857], [-8.941, 11.153, 7.702], [2.15, 3.185, 7.818], [-0.021, 4.969, 7.866], [-2.202, 3.189, 7.821], [-0.177, 6.633, 9.936], [-4.316, 6.444, 9.926], [-8.864, 6.436, 9.998], [-6.6, 7.813, 9.964], [-8.935, 12.452, 9.962], [-11.266, 7.738, 10.044], [-2.146, 1.333, 10.07], [-2.306, 8.111, 10.27], [-8.786, 10.741, 12.068], [-4.523, 4.76, 12.125], [-8.911, 5.169, 12.328], [-6.252, 9.304, 12.352], [-0.378, 5.619, 12.466], [-11.998, 8.267, 12.578], [-1.406, 1.623, 12.636], [-2.758, 5.926, 13.781], [-6.625, 4.961, 13.995], [-13.075, 6.276, 13.976], [-10.168, 7.01, 14.085], [-0.203, 3.462, 14.105], [-10.693, 9.986, 14.093], [-3.268, 2.828, 14.109], [-1.661, 8.582, 14.155], [1.778, 6.297, 14.196], [-4.43, 8.149, 14.211], [-7.25, 7.655, 14.31], [-9.081, 8.848, 16.013], [-2.066, 4.38, 16.023], [-3.35, 9.799, 16.064], [-1.372, 1.601, 16.05], [-11.347, 5.593, 16.082], [1.407, 1.999, 16.08], [-5.518, 6.514, 16.106], [0.143, 7.48, 16.082], [-4.932, 3.873, 16.094], [-8.497, 6.046, 16.118], [-6.179, 9.329, 16.143], [-9.723, 11.561, 16.14], [0.797, 4.767, 16.214], [-2.673, 7.054, 16.195], [-0.323, 3.131, 18.123], [1.982, 6.38, 18.091], [-0.933, 5.901, 18.107], [-3.78, 5.428, 18.098], [-3.16, 2.711, 18.007], [-1.575, 8.662, 18.095], [-4.45, 8.184, 18.086], [-7.32, 7.689, 18.062], [-6.695, 4.981, 18.106], [-9.57, 4.53, 18.132], [-7.991, 10.399, 18.094], [-10.843, 9.975, 18.087], [-10.179, 7.264, 18.027], [-13.034, 6.772, 18.099], [-2.072, 4.278, 20.067], [0.213, 7.508, 20.046], [-2.701, 7.039, 20.102], [-5.551, 6.597, 20.051], [-4.915, 3.842, 20.055], [-3.352, 9.746, 20.084], [-6.206, 9.302, 20.098], [-9.096, 8.826, 20.089], [-8.455, 6.12, 20.097], [-11.306, 5.668, 20.06], [-9.718, 11.574, 20.105], [0.847, 4.76, 20.071], [-11.94, 8.39, 20.066], [-1.414, 1.554, 20.108], [-3.839, 5.408, 22.062], [-1.542, 8.652, 22.032], [-4.438, 8.136, 22.124], [-7.306, 7.718, 22.045], [-6.692, 5.011, 21.996], [-9.555, 4.482, 22.11], [-7.936, 10.477, 22.058], [-10.865, 9.978, 22.089], [-10.216, 7.207, 22.092], [-13.031, 6.82, 22.086], [1.948, 6.363, 22.129], [-0.912, 5.89, 22.004], [-0.298, 3.164, 22.059], [-3.161, 2.694, 22.093]]}, "structure_relaxed_in_r2scan": {"lattice_angstrom": [[4.468, 6.376, 0.0], [-13.403, 6.376, 0.0], [-3.588, -2.395, 40.115]], "species": ["Al", "Al", "Al", "Al", "Al", "Al", "Al", "Al", "Al", "Al", "Al", "Al", "Al", "Al", "Al", "Al", "Al", "Al", "Al", "Al", "Al", "Al", "Al", "Al", "Al", "Al", "Al", "Al", "Te", "Te", "Te", "Te", "Te", "Te", "Te", "Te", "Cd", "Cd", "Cd", "Cd", "Zn", "Te", "Zn", "Te", "Zn", "Te", "Zn", "Te", "Te", "Cd", "Te", "Cd", "Te", "Cd", "Te", "Cd", "Zn", "Te", "Zn", "Te", "Zn", "Te", "Zn", "Te", "Te", "Cd", "Te", "Cd", "Te", "Cd", "Te", "Cd", "Zn", "Te", "Zn", "Te", "Zn", "Te", "Zn", "Te", "Te", "Cd", "Te", "Cd", "Te", "Cd", "Te", "Cd", "Zn", "Te", "Zn", "Te", "Zn", "Te", "Zn", "Te", "Te", "Cd", "Te", "Cd", "Te", "Cd", "Te", "Cd", "Zn", "Zn", "Zn", "Te", "Zn", "Te", "Te", "Te", "Te", "Te", "Te", "Cd", "Te", "Al", "Al", "Al", "Al", "Al", "Al", "Al", "Al", "Al", "Al", "Al", "Al", "Al", "Al", "Al", "Al", "Al", "Al", "Al", "Al", "Al", "Al", "Al", "Al", "Al", "Al", "Al", "Al", "Al", "Al", "Al", "Al", "Al", "Al", "Al", "Al", "Al", "Al", "Al", "Al", "Al", "Al", "Al", "Al", "Al", "Al", "Al", "Al", "Al", "Al", "Al", "Al", "Al", "Al", "Al", "Al", "Al", "Al", "Al", "Al", "Al", "Al", "Al", "Al", "Al", "Al", "Al", "Al", "Al"], "cartesian_positions_angstrom": [[-9.972, 4.878, -16.15], [-0.121, 0.752, -16.083], [-4.123, 5.813, -16.105], [-2.063, 8.898, -16.067], [1.503, 6.773, -16.134], [-0.814, 3.487, -16.126], [-4.852, 8.526, -16.076], [-3.58, 3.062, -16.11], [2.213, 4.034, -16.024], [-1.39, 6.237, -16.035], [-7.728, 8.042, -16.014], [-8.399, 10.769, -16.05], [-7.117, 5.275, -16.037], [-10.611, 7.629, -16.143], [-5.29, 4.219, -14.243], [0.887, 2.474, -14.29], [-5.826, 6.854, -14.209], [-6.628, 9.726, -14.047], [-3.745, 9.972, -14.071], [-11.604, 6.052, -14.199], [-2.32, 4.232, -13.984], [-0.272, 7.859, -14.076], [-8.774, 6.286, -14.082], [2.933, 6.089, -13.983], [0.304, 5.106, -14.146], [-9.572, 9.014, -14.046], [-8.748, 11.067, -12.676], [-3.896, 5.799, -12.56], [-2.472, 1.889, -12.513], [-2.509, 8.129, -12.355], [-7.111, 7.82, -12.074], [-11.323, 7.953, -12.113], [-0.054, 5.141, -10.215], [-8.907, 11.213, -9.986], [-8.983, 5.038, -10.157], [-4.448, 4.937, -10.034], [-6.805, 3.332, -9.937], [2.055, 3.421, -9.828], [-6.556, 9.613, -9.785], [-2.117, 3.289, -9.944], [-8.96, 6.274, -7.867], [-6.712, 7.757, -7.739], [-4.424, 6.419, -7.79], [-2.208, 7.865, -7.817], [-13.394, 6.464, -7.763], [-11.156, 7.847, -7.812], [-0.018, 6.302, -7.873], [-2.248, 1.454, -7.831], [-8.936, 4.912, -5.585], [-6.702, 9.564, -5.585], [-4.468, 4.912, -5.585], [-6.702, 3.188, -5.585], [-8.936, 11.288, -5.585], [2.234, 3.188, -5.585], [0.0, 4.912, -5.585], [-2.234, 3.188, -5.585], [-8.936, 6.376, -3.351], [-6.702, 7.841, -3.351], [-4.468, 6.376, -3.351], [-2.234, 7.841, -3.351], [-13.403, 6.376, -3.351], [-11.169, 7.841, -3.351], [0.0, 6.376, -3.351], [-2.234, 1.464, -3.351], [-8.936, 4.912, -1.117], [-6.702, 9.564, -1.117], [-4.468, 4.912, -1.117], [-6.702, 3.188, -1.117], [-8.936, 11.288, -1.117], [2.234, 3.188, -1.117], [0.0, 4.912, -1.117], [-2.234, 3.188, -1.117], [-8.936, 6.376, 1.117], [-6.702, 7.841, 1.117], [-4.468, 6.376, 1.117], [-2.234, 7.841, 1.117], [-13.403, 6.376, 1.117], [-11.169, 7.841, 1.117], [0.0, 6.376, 1.117], [-2.234, 1.464, 1.117], [-8.936, 4.912, 3.351], [-6.702, 9.564, 3.351], [-4.468, 4.912, 3.351], [-6.702, 3.188, 3.351], [-8.936, 11.288, 3.351], [2.234, 3.188, 3.351], [0.0, 4.912, 3.351], [-2.234, 3.188, 3.351], [-8.936, 6.376, 5.585], [-6.702, 7.841, 5.585], [-4.468, 6.376, 5.585], [-2.234, 7.841, 5.585], [-13.403, 6.376, 5.585], [-11.169, 7.841, 5.585], [0.0, 6.376, 5.585], [-2.234, 1.464, 5.585], [-8.904, 4.956, 7.81], [-6.616, 9.573, 7.792], [-4.442, 4.868, 7.778], [-6.706, 3.149, 7.865], [-8.942, 11.15, 7.692], [2.148, 3.173, 7.841], [-0.018, 4.964, 7.86], [-2.199, 3.183, 7.842], [-0.175, 6.614, 9.956], [-4.314, 6.434, 9.922], [-8.855, 6.451, 10.014], [-6.586, 7.832, 9.97], [-8.931, 12.462, 9.946], [-11.266, 7.749, 10.072], [-2.147, 1.334, 10.089], [-2.302, 8.094, 10.247], [-8.764, 10.765, 12.053], [-4.536, 4.77, 12.116], [-8.906, 5.219, 12.357], [-6.224, 9.318, 12.376], [-0.42, 5.594, 12.494], [-12.013, 8.281, 12.603], [-1.376, 1.596, 12.65], [-2.806, 5.93, 13.8], [-6.607, 4.984, 14.021], [-13.056, 6.27, 13.998], [-10.184, 7.042, 14.114], [-0.236, 3.443, 14.152], [-10.658, 9.985, 14.08], [-3.232, 2.781, 14.152], [-1.619, 8.584, 14.177], [1.767, 6.279, 14.175], [-4.386, 8.157, 14.225], [-7.2, 7.674, 14.31], [-9.047, 8.852, 15.991], [-2.068, 4.381, 16.039], [-3.322, 9.796, 16.085], [-1.384, 1.572, 16.06], [-11.339, 5.598, 16.107], [1.411, 2.0, 16.076], [-5.5, 6.539, 16.104], [0.144, 7.472, 16.073], [-4.933, 3.885, 16.094], [-8.494, 6.039, 16.107], [-6.159, 9.334, 16.129], [-9.707, 11.563, 16.157], [0.803, 4.765, 16.215], [-2.646, 7.068, 16.212], [-0.339, 3.138, 18.107], [1.966, 6.385, 18.081], [-0.939, 5.922, 18.107], [-3.787, 5.427, 18.1], [-3.163, 2.705, 18.004], [-1.577, 8.669, 18.096], [-4.45, 8.179, 18.098], [-7.309, 7.671, 18.032], [-6.671, 4.98, 18.104], [-9.548, 4.524, 18.113], [-7.987, 10.388, 18.078], [-10.84, 9.966, 18.08], [-10.169, 7.277, 18.031], [-13.035, 6.774, 18.111], [-2.094, 4.283, 20.059], [0.197, 7.52, 20.043], [-2.712, 7.05, 20.084], [-5.57, 6.588, 20.056], [-4.934, 3.858, 20.056], [-3.329, 9.758, 20.086], [-6.208, 9.299, 20.075], [-9.102, 8.838, 20.081], [-8.446, 6.116, 20.076], [-11.291, 5.663, 20.06], [-9.716, 11.566, 20.08], [0.809, 4.762, 20.065], [-11.948, 8.403, 20.069], [-1.428, 1.553, 20.083], [-3.856, 5.425, 22.044], [-1.569, 8.647, 22.028], [-4.463, 8.141, 22.11], [-7.333, 7.721, 22.023], [-6.705, 5.004, 22.006], [-9.558, 4.479, 22.088], [-7.957, 10.46, 22.056], [-10.86, 9.98, 22.061], [-10.196, 7.228, 22.061], [-13.055, 6.811, 22.064], [1.923, 6.38, 22.09], [-0.955, 5.912, 21.988], [-0.318, 3.172, 22.034], [-3.202, 2.715, 22.098]]}}, {"contact_face": "(100)", "contact_strains_percent": [6.2, 1.0], "area_angstrom2": 85.5, "formula": "Al72Cd15Te37Zn15", "electron_barrier_eV": 0.36, "hole_barrier_eV": 1.11, "interface_energy_J_per_m2": 0.81, "k_mesh": [4, 2, 1], "largest_force_eV_per_angstrom": 0.072, "relaxation_settled": true, "thickest_mixed_layer_angstrom": 1.4, "contact_atoms": 72, "contact_atoms_over_3.6_angstrom_from_the_semiconductors": 49, "structure_from_the_learned_potential": {"lattice_angstrom": [[0.0, 6.376, 0.0], [-13.403, 0.0, 0.0], [2.907, -2.228, 40.152]], "species": ["Al", "Al", "Al", "Al", "Al", "Al", "Al", "Al", "Al", "Al", "Al", "Al", "Al", "Al", "Al", "Al", "Al", "Al", "Al", "Te", "Al", "Al", "Te", "Te", "Te", "Te", "Te", "Te", "Cd", "Cd", "Cd", "Zn", "Te", "Zn", "Te", "Zn", "Te", "Te", "Cd", "Te", "Cd", "Te", "Cd", "Zn", "Te", "Zn", "Te", "Zn", "Te", "Te", "Cd", "Te", "Cd", "Te", "Cd", "Zn", "Te", "Zn", "Te", "Zn", "Te", "Te", "Cd", "Te", "Cd", "Te", "Cd", "Zn", "Te", "Zn", "Te", "Zn", "Te", "Te", "Cd", "Te", "Cd", "Te", "Cd", "Zn", "Zn", "Te", "Zn", "Te", "Te", "Te", "Te", "Al", "Te", "Al", "Al", "Al", "Al", "Al", "Al", "Al", "Al", "Al", "Al", "Al", "Al", "Al", "Al", "Al", "Al", "Al", "Al", "Al", "Al", "Al", "Al", "Al", "Al", "Al", "Al", "Al", "Al", "Al", "Al", "Al", "Al", "Al", "Al", "Al", "Al", "Al", "Al", "Al", "Al", "Al", "Al", "Al", "Al", "Al", "Al", "Al", "Al", "Al", "Al"], "cartesian_positions_angstrom": [[-0.185, 3.855, -16.436], [-4.162, 5.04, -16.412], [-10.894, 5.123, -16.413], [-9.678, 2.614, -16.403], [-12.207, 1.272, -16.39], [-2.847, 2.507, -16.363], [-6.733, 3.794, -16.383], [-5.558, 1.199, -16.337], [-8.118, 6.24, -16.33], [-1.499, -0.024, -16.351], [-7.706, 2.011, -14.65], [-0.78, 1.934, -14.55], [-10.133, 0.638, -14.529], [-12.874, 5.692, -14.502], [-3.53, 0.621, -14.494], [-2.184, 4.4, -14.498], [-11.633, 3.265, -14.501], [-4.909, 3.117, -14.335], [-6.082, 5.734, -14.299], [-8.687, 4.747, -13.751], [-4.021, 5.044, -12.713], [-1.023, 5.605, -12.385], [-6.39, 1.633, -12.386], [-11.382, 1.637, -12.362], [-2.121, 1.658, -12.198], [-8.927, 5.165, -10.139], [-4.482, 4.885, -10.066], [-13.371, 4.881, -10.028], [-10.917, 3.272, -10.046], [-6.893, 3.293, -10.047], [-2.224, 3.248, -9.756], [-8.942, -0.048, -7.807], [-11.158, 1.499, -7.858], [-4.535, 0.042, -7.779], [-6.731, 1.499, -7.864], [-13.358, 0.028, -7.786], [-2.242, 1.378, -7.751], [-8.936, 4.912, -5.585], [-11.169, 3.188, -5.585], [-4.468, 4.912, -5.585], [-6.702, 3.188, -5.585], [-13.403, 4.912, -5.585], [-2.234, 3.188, -5.585], [-8.936, 0.0, -3.351], [-11.169, 1.464, -3.351], [-4.468, 0.0, -3.351], [-6.702, 1.464, -3.351], [-13.403, 0.0, -3.351], [-2.234, 1.464, -3.351], [-8.936, 4.912, -1.117], [-11.169, 3.188, -1.117], [-4.468, 4.912, -1.117], [-6.702, 3.188, -1.117], [-13.403, 4.912, -1.117], [-2.234, 3.188, -1.117], [-8.936, 0.0, 1.117], [-11.169, 1.464, 1.117], [-4.468, 0.0, 1.117], [-6.702, 1.464, 1.117], [-13.403, 0.0, 1.117], [-2.234, 1.464, 1.117], [-8.936, 4.912, 3.351], [-11.169, 3.188, 3.351], [-4.468, 4.912, 3.351], [-6.702, 3.188, 3.351], [-13.403, 4.912, 3.351], [-2.234, 3.188, 3.351], [-8.936, 0.0, 5.585], [-11.169, 1.464, 5.585], [-4.468, 0.0, 5.585], [-6.702, 1.464, 5.585], [-13.403, 0.0, 5.585], [-2.234, 1.464, 5.585], [-9.019, 4.811, 7.709], [-11.214, 2.998, 7.944], [-4.433, 4.925, 7.845], [-6.701, 3.26, 7.763], [-13.356, 4.874, 7.779], [-2.191, 3.193, 7.818], [-9.09, -0.002, 9.786], [-13.284, 0.008, 9.935], [-6.782, 1.391, 9.932], [-4.422, 0.071, 10.015], [-2.14, 1.505, 10.137], [-11.154, 1.506, 10.33], [-8.919, 4.524, 11.92], [-13.246, 4.738, 12.102], [-7.586, 2.229, 12.319], [-4.836, 5.225, 12.368], [-1.548, 2.489, 12.649], [-3.538, 0.758, 13.767], [-0.97, 0.111, 13.784], [-7.166, 4.841, 14.066], [-12.579, 2.16, 14.122], [-8.909, 0.855, 14.112], [-3.383, 3.57, 14.154], [-10.137, 3.424, 14.175], [-11.435, 5.993, 14.169], [-5.895, 2.292, 14.278], [-2.56, 5.491, 15.951], [-1.249, 2.816, 15.947], [-8.044, 2.856, 15.981], [-6.647, 0.323, 15.995], [-9.317, 5.357, 16.044], [-12.066, 4.09, 16.078], [-5.249, 4.206, 16.099], [-10.679, 1.52, 16.17], [-13.277, 0.251, 16.174], [-3.959, 1.571, 16.219], [-1.914, 0.944, 18.003], [-0.65, 4.713, 17.974], [-12.703, 2.201, 18.031], [-4.615, 6.045, 18.026], [-3.252, 3.543, 17.981], [-8.592, 0.946, 17.97], [-7.317, 4.763, 17.957], [-5.988, 2.242, 17.98], [-11.286, 5.989, 18.038], [-10.013, 3.478, 17.99], [-2.612, 5.418, 19.93], [-1.292, 2.843, 19.955], [-13.335, 0.28, 19.93], [-5.294, 4.12, 19.929], [-3.958, 1.601, 19.924], [-9.273, 5.408, 19.912], [-7.961, 2.866, 19.921], [-6.62, 0.308, 19.92], [-12.025, 4.113, 19.942], [-10.66, 1.576, 19.909], [-3.269, 3.506, 21.835], [-1.944, 0.903, 21.859], [-0.605, 4.758, 21.881], [-5.949, 2.224, 21.878], [-4.635, 6.033, 21.879], [-9.959, 3.526, 21.822], [-8.689, 0.963, 21.801], [-7.272, 4.807, 21.871], [-12.662, 2.202, 21.847], [-11.329, 6.024, 21.864]]}, "structure_relaxed_in_r2scan": {"lattice_angstrom": [[0.0, 6.376, 0.0], [-13.403, 0.0, 0.0], [2.962, -2.254, 40.311]], "species": ["Al", "Al", "Al", "Al", "Al", "Al", "Al", "Al", "Al", "Al", "Al", "Al", "Al", "Al", "Al", "Al", "Al", "Al", "Al", "Te", "Al", "Al", "Te", "Te", "Te", "Te", "Te", "Te", "Cd", "Cd", "Cd", "Zn", "Te", "Zn", "Te", "Zn", "Te", "Te", "Cd", "Te", "Cd", "Te", "Cd", "Zn", "Te", "Zn", "Te", "Zn", "Te", "Te", "Cd", "Te", "Cd", "Te", "Cd", "Zn", "Te", "Zn", "Te", "Zn", "Te", "Te", "Cd", "Te", "Cd", "Te", "Cd", "Zn", "Te", "Zn", "Te", "Zn", "Te", "Te", "Cd", "Te", "Cd", "Te", "Cd", "Zn", "Zn", "Te", "Zn", "Te", "Te", "Te", "Te", "Al", "Te", "Al", "Al", "Al", "Al", "Al", "Al", "Al", "Al", "Al", "Al", "Al", "Al", "Al", "Al", "Al", "Al", "Al", "Al", "Al", "Al", "Al", "Al", "Al", "Al", "Al", "Al", "Al", "Al", "Al", "Al", "Al", "Al", "Al", "Al", "Al", "Al", "Al", "Al", "Al", "Al", "Al", "Al", "Al", "Al", "Al", "Al", "Al", "Al", "Al", "Al"], "cartesian_positions_angstrom": [[-0.183, 3.839, -16.471], [-4.198, 5.04, -16.45], [-10.938, 5.1, -16.446], [-9.678, 2.586, -16.441], [-12.239, 1.265, -16.413], [-2.838, 2.518, -16.352], [-6.779, 3.806, -16.403], [-5.592, 1.216, -16.339], [-8.176, 6.287, -16.368], [-1.507, -0.041, -16.366], [-7.683, 2.038, -14.616], [-0.775, 1.919, -14.53], [-10.166, 0.597, -14.54], [-12.889, 5.664, -14.484], [-3.543, 0.577, -14.551], [-2.152, 4.39, -14.482], [-11.655, 3.232, -14.495], [-4.909, 3.13, -14.3], [-6.1, 5.698, -14.34], [-8.673, 4.758, -13.738], [-3.974, 5.073, -12.714], [-1.006, 5.594, -12.354], [-6.349, 1.611, -12.368], [-11.314, 1.647, -12.348], [-2.127, 1.619, -12.17], [-8.892, 5.178, -10.132], [-4.471, 4.872, -10.055], [-13.333, 4.878, -9.993], [-10.885, 3.283, -10.052], [-6.876, 3.282, -10.066], [-2.194, 3.255, -9.775], [-8.934, -0.045, -7.809], [-11.142, 1.506, -7.847], [-4.528, 0.046, -7.798], [-6.725, 1.503, -7.851], [-13.349, 0.038, -7.795], [-2.236, 1.386, -7.746], [-8.936, 4.912, -5.585], [-11.169, 3.188, -5.585], [-4.468, 4.912, -5.585], [-6.702, 3.188, -5.585], [-13.403, 4.912, -5.585], [-2.234, 3.188, -5.585], [-8.936, 0.0, -3.351], [-11.169, 1.464, -3.351], [-4.468, 0.0, -3.351], [-6.702, 1.464, -3.351], [-13.403, 0.0, -3.351], [-2.234, 1.464, -3.351], [-8.936, 4.912, -1.117], [-11.169, 3.188, -1.117], [-4.468, 4.912, -1.117], [-6.702, 3.188, -1.117], [-13.403, 4.912, -1.117], [-2.234, 3.188, -1.117], [-8.936, 0.0, 1.117], [-11.169, 1.464, 1.117], [-4.468, 0.0, 1.117], [-6.702, 1.464, 1.117], [-13.403, 0.0, 1.117], [-2.234, 1.464, 1.117], [-8.936, 4.912, 3.351], [-11.169, 3.188, 3.351], [-4.468, 4.912, 3.351], [-6.702, 3.188, 3.351], [-13.403, 4.912, 3.351], [-2.234, 3.188, 3.351], [-8.936, 0.0, 5.585], [-11.169, 1.464, 5.585], [-4.468, 0.0, 5.585], [-6.702, 1.464, 5.585], [-13.403, 0.0, 5.585], [-2.234, 1.464, 5.585], [-9.017, 4.82, 7.693], [-11.219, 3.017, 7.946], [-4.434, 4.933, 7.82], [-6.699, 3.268, 7.778], [-13.359, 4.882, 7.75], [-2.194, 3.202, 7.829], [-9.1, 0.046, 9.747], [-13.314, 0.025, 9.907], [-6.763, 1.406, 9.924], [-4.39, 0.083, 9.995], [-2.148, 1.548, 10.134], [-11.175, 1.52, 10.292], [-8.936, 4.548, 11.864], [-13.32, 4.745, 12.014], [-7.586, 2.286, 12.293], [-4.806, 5.228, 12.314], [-1.554, 2.454, 12.7], [-3.557, 0.769, 13.721], [-1.008, 0.05, 13.746], [-7.163, 4.795, 13.998], [-12.572, 2.111, 14.126], [-8.848, 0.894, 14.1], [-3.417, 3.574, 14.142], [-10.141, 3.402, 14.105], [-11.433, 6.005, 14.144], [-5.912, 2.278, 14.274], [-2.546, 5.481, 15.921], [-1.27, 2.808, 15.918], [-8.05, 2.841, 15.976], [-6.678, 0.304, 15.97], [-9.297, 5.343, 16.005], [-12.086, 4.101, 16.031], [-5.273, 4.214, 16.076], [-10.662, 1.53, 16.172], [-13.29, 0.255, 16.134], [-3.951, 1.551, 16.192], [-1.918, 0.929, 18.012], [-0.648, 4.703, 17.988], [-12.693, 2.199, 18.037], [-4.595, 6.033, 18.054], [-3.265, 3.516, 18.012], [-8.598, 0.919, 17.982], [-7.322, 4.755, 17.978], [-5.988, 2.221, 18.0], [-11.306, 5.986, 18.039], [-9.991, 3.486, 17.996], [-2.637, 5.419, 19.97], [-1.274, 2.851, 19.981], [-13.322, 0.278, 19.968], [-5.274, 4.119, 19.994], [-3.956, 1.591, 20.003], [-9.269, 5.392, 19.948], [-7.97, 2.829, 19.969], [-6.614, 0.284, 19.96], [-11.999, 4.109, 19.987], [-10.64, 1.55, 19.976], [-3.245, 3.509, 21.903], [-1.944, 0.898, 21.928], [-0.56, 4.766, 21.98], [-5.949, 2.207, 21.954], [-4.632, 6.017, 21.979], [-9.941, 3.476, 21.913], [-8.66, 0.918, 21.876], [-7.28, 4.785, 21.933], [-12.626, 2.203, 21.925], [-11.309, 6.004, 21.971]]}}, {"contact_face": "(110)", "contact_strains_percent": [-2.2, -3.1], "area_angstrom2": 85.5, "formula": "Al72Cd15Te37Zn16", "electron_barrier_eV": 0.96, "hole_barrier_eV": 0.52, "interface_energy_J_per_m2": 0.82, "rough_electron_barriers_at_the_semiconductors_upper_and_lower_faces_from_the_field_in_its_middle_eV": [0.87, 1.05], "k_mesh": [4, 2, 1], "largest_force_eV_per_angstrom": 0.052, "relaxation_settled": true, "thickest_mixed_layer_angstrom": 0.0, "contact_atoms": 72, "contact_atoms_over_3.6_angstrom_from_the_semiconductors": 56, "structure_from_the_learned_potential": {"lattice_angstrom": [[4.468, 6.376, 0.0], [-8.936, 6.376, 0.0], [1.635, -0.547, 40.004]], "species": ["Al", "Al", "Al", "Al", "Al", "Al", "Al", "Al", "Al", "Al", "Al", "Al", "Al", "Al", "Al", "Al", "Al", "Al", "Al", "Al", "Al", "Al", "Al", "Al", "Te", "Te", "Zn", "Te", "Te", "Te", "Te", "Te", "Cd", "Cd", "Cd", "Zn", "Te", "Zn", "Te", "Zn", "Te", "Te", "Cd", "Te", "Cd", "Te", "Cd", "Zn", "Te", "Zn", "Te", "Zn", "Te", "Te", "Cd", "Te", "Cd", "Te", "Cd", "Zn", "Te", "Zn", "Te", "Zn", "Te", "Te", "Cd", "Te", "Cd", "Te", "Cd", "Zn", "Te", "Zn", "Te", "Zn", "Te", "Te", "Cd", "Te", "Cd", "Te", "Cd", "Zn", "Zn", "Zn", "Te", "Te", "Te", "Te", "Te", "Te", "Al", "Al", "Al", "Al", "Al", "Al", "Al", "Al", "Al", "Al", "Al", "Al", "Al", "Al", "Al", "Al", "Al", "Al", "Al", "Al", "Al", "Al", "Al", "Al", "Al", "Al", "Al", "Al", "Al", "Al", "Al", "Al", "Al", "Al", "Al", "Al", "Al", "Al", "Al", "Al", "Al", "Al", "Al", "Al", "Al", "Al", "Al", "Al"], "cartesian_positions_angstrom": [[-5.208, 8.668, -17.614], [-0.756, 0.682, -17.586], [1.494, 3.897, -17.583], [-7.476, 5.457, -17.556], [-2.948, 7.083, -17.567], [-2.984, 2.31, -17.544], [-5.194, 3.883, -17.535], [-0.729, 5.491, -17.521], [-7.459, 7.896, -16.16], [-5.212, 6.282, -16.157], [-3.012, 9.47, -16.159], [1.55, 6.276, -16.093], [-2.978, 4.709, -16.105], [-0.766, 3.043, -16.033], [-0.721, 7.921, -15.998], [-5.266, 10.977, -15.991], [-7.424, 5.494, -14.753], [-0.665, 5.476, -14.689], [-5.232, 8.571, -14.682], [-0.691, 0.64, -14.609], [-3.006, 2.275, -14.598], [1.432, 3.83, -14.589], [-2.982, 7.165, -14.586], [-1.28, 9.895, -14.103], [-3.475, 4.716, -13.276], [-6.935, 8.464, -12.596], [-0.02, 6.238, -12.306], [2.344, 7.528, -12.288], [-1.979, 8.159, -12.192], [-4.415, 11.507, -10.174], [-0.043, 4.86, -10.037], [-4.453, 5.021, -10.005], [-2.34, 3.189, -9.991], [-6.532, 9.743, -9.996], [-2.27, 9.824, -9.756], [-4.476, 6.389, -7.782], [-2.233, 7.832, -7.792], [-8.912, 6.33, -7.859], [-6.695, 7.884, -7.864], [-0.01, 6.37, -7.821], [2.233, 7.8, -7.812], [-4.468, 4.912, -5.585], [-2.234, 9.564, -5.585], [-4.468, 11.288, -5.585], [2.234, 3.188, -5.585], [0.0, 4.912, -5.585], [-2.234, 3.188, -5.585], [-4.468, 6.376, -3.351], [-2.234, 7.841, -3.351], [-8.936, 6.376, -3.351], [-6.702, 7.841, -3.351], [0.0, 6.376, -3.351], [2.234, 7.841, -3.351], [-4.468, 4.912, -1.117], [-2.234, 9.564, -1.117], [-4.468, 11.288, -1.117], [2.234, 3.188, -1.117], [0.0, 4.912, -1.117], [-2.234, 3.188, -1.117], [-4.468, 6.376, 1.117], [-2.234, 7.841, 1.117], [-8.936, 6.376, 1.117], [-6.702, 7.841, 1.117], [0.0, 6.376, 1.117], [2.234, 7.841, 1.117], [-4.468, 4.912, 3.351], [-2.234, 9.564, 3.351], [-4.468, 11.288, 3.351], [2.234, 3.188, 3.351], [0.0, 4.912, 3.351], [-2.234, 3.188, 3.351], [-4.468, 6.376, 5.585], [-2.234, 7.841, 5.585], [-8.936, 6.376, 5.585], [-6.702, 7.841, 5.585], [0.0, 6.376, 5.585], [2.234, 7.841, 5.585], [-4.468, 4.788, 7.688], [-2.249, 9.44, 7.933], [-4.45, 11.234, 7.717], [2.23, 3.182, 7.856], [0.003, 4.918, 7.813], [-2.185, 3.099, 7.931], [-0.008, 6.562, 9.913], [-4.364, 6.342, 9.791], [-0.148, 0.016, 9.837], [-6.703, 7.705, 10.109], [-2.316, 7.862, 10.259], [-2.216, 1.546, 10.323], [-4.706, 4.337, 11.612], [-4.636, 10.886, 11.732], [-0.286, 4.884, 12.021], [-6.249, 8.11, 12.787], [2.047, 4.405, 13.248], [-8.255, 6.388, 13.555], [-1.412, 1.709, 13.621], [-3.65, 8.082, 13.674], [-3.511, 3.361, 13.769], [-1.403, 6.579, 13.797], [-5.879, 5.128, 13.814], [1.022, 2.515, 14.936], [-1.341, 8.989, 15.091], [-3.614, 10.488, 15.126], [-1.257, 4.085, 15.111], [0.867, 7.334, 15.139], [3.073, 5.756, 15.233], [-3.531, 5.69, 15.23], [-5.731, 7.316, 15.345], [-8.031, 6.549, 16.588], [0.89, 4.874, 16.575], [-1.316, 1.759, 16.596], [-3.511, 8.132, 16.62], [-1.286, 6.516, 16.625], [-5.803, 9.709, 16.633], [-3.574, 3.312, 16.647], [-5.828, 4.901, 16.677], [0.89, 2.528, 18.077], [3.139, 5.731, 18.068], [-1.336, 4.131, 18.066], [0.921, 7.308, 18.079], [-3.544, 5.742, 18.068], [-1.326, 8.888, 18.102], [-5.789, 7.33, 18.118], [-3.579, 10.502, 18.073], [-1.328, 1.742, 19.556], [0.904, 4.928, 19.51], [-3.556, 3.337, 19.524], [-1.33, 6.516, 19.547], [-5.794, 4.935, 19.502], [-3.568, 8.108, 19.555], [-8.044, 6.528, 19.532], [-5.809, 9.715, 19.543], [0.906, 7.321, 21.005], [-1.322, 4.137, 20.974], [-1.316, 8.93, 20.972], [-3.583, 5.709, 21.002], [-3.561, 10.519, 20.976], [-5.819, 7.313, 20.991], [3.119, 5.728, 20.991], [0.895, 2.553, 21.019]]}, "structure_relaxed_in_r2scan": {"lattice_angstrom": [[4.468, 6.376, 0.0], [-8.936, 6.376, 0.0], [1.629, -0.532, 40.029]], "species": ["Al", "Al", "Al", "Al", "Al", "Al", "Al", "Al", "Al", "Al", "Al", "Al", "Al", "Al", "Al", "Al", "Al", "Al", "Al", "Al", "Al", "Al", "Al", "Al", "Te", "Te", "Zn", "Te", "Te", "Te", "Te", "Te", "Cd", "Cd", "Cd", "Zn", "Te", "Zn", "Te", "Zn", "Te", "Te", "Cd", "Te", "Cd", "Te", "Cd", "Zn", "Te", "Zn", "Te", "Zn", "Te", "Te", "Cd", "Te", "Cd", "Te", "Cd", "Zn", "Te", "Zn", "Te", "Zn", "Te", "Te", "Cd", "Te", "Cd", "Te", "Cd", "Zn", "Te", "Zn", "Te", "Zn", "Te", "Te", "Cd", "Te", "Cd", "Te", "Cd", "Zn", "Zn", "Zn", "Te", "Te", "Te", "Te", "Te", "Te", "Al", "Al", "Al", "Al", "Al", "Al", "Al", "Al", "Al", "Al", "Al", "Al", "Al", "Al", "Al", "Al", "Al", "Al", "Al", "Al", "Al", "Al", "Al", "Al", "Al", "Al", "Al", "Al", "Al", "Al", "Al", "Al", "Al", "Al", "Al", "Al", "Al", "Al", "Al", "Al", "Al", "Al", "Al", "Al", "Al", "Al", "Al", "Al"], "cartesian_positions_angstrom": [[-5.206, 8.643, -17.622], [-0.758, 0.658, -17.607], [1.471, 3.872, -17.587], [-7.468, 5.432, -17.583], [-2.971, 7.065, -17.566], [-2.995, 2.291, -17.557], [-5.213, 3.879, -17.544], [-0.73, 5.482, -17.538], [-7.474, 7.857, -16.174], [-5.22, 6.256, -16.124], [-3.023, 9.444, -16.146], [1.537, 6.266, -16.127], [-2.978, 4.695, -16.104], [-0.766, 3.044, -16.064], [-0.741, 7.906, -16.03], [-5.265, 10.984, -16.072], [-7.462, 5.45, -14.776], [-0.662, 5.485, -14.698], [-5.237, 8.571, -14.716], [-0.725, 0.631, -14.642], [-3.021, 2.264, -14.621], [1.435, 3.823, -14.62], [-2.988, 7.138, -14.582], [-1.256, 9.859, -14.124], [-3.487, 4.71, -13.252], [-6.864, 8.561, -12.589], [-0.065, 6.251, -12.289], [2.328, 7.546, -12.319], [-2.015, 8.173, -12.195], [-4.406, 11.542, -10.183], [-0.04, 4.863, -10.033], [-4.461, 5.016, -9.997], [-2.34, 3.203, -9.954], [-6.513, 9.782, -9.956], [-2.287, 9.843, -9.73], [-4.482, 6.39, -7.776], [-2.24, 7.835, -7.795], [-8.902, 6.335, -7.855], [-6.692, 7.892, -7.861], [-0.015, 6.376, -7.82], [2.237, 7.797, -7.808], [-4.468, 4.912, -5.585], [-2.234, 9.564, -5.585], [-4.468, 11.288, -5.585], [2.234, 3.188, -5.585], [0.0, 4.912, -5.585], [-2.234, 3.188, -5.585], [-4.468, 6.376, -3.351], [-2.234, 7.841, -3.351], [-8.936, 6.376, -3.351], [-6.702, 7.841, -3.351], [0.0, 6.376, -3.351], [2.234, 7.841, -3.351], [-4.468, 4.912, -1.117], [-2.234, 9.564, -1.117], [-4.468, 11.288, -1.117], [2.234, 3.188, -1.117], [0.0, 4.912, -1.117], [-2.234, 3.188, -1.117], [-4.468, 6.376, 1.117], [-2.234, 7.841, 1.117], [-8.936, 6.376, 1.117], [-6.702, 7.841, 1.117], [0.0, 6.376, 1.117], [2.234, 7.841, 1.117], [-4.468, 4.912, 3.351], [-2.234, 9.564, 3.351], [-4.468, 11.288, 3.351], [2.234, 3.188, 3.351], [0.0, 4.912, 3.351], [-2.234, 3.188, 3.351], [-4.468, 6.376, 5.585], [-2.234, 7.841, 5.585], [-8.936, 6.376, 5.585], [-6.702, 7.841, 5.585], [0.0, 6.376, 5.585], [2.234, 7.841, 5.585], [-4.469, 4.796, 7.687], [-2.251, 9.451, 7.916], [-4.45, 11.242, 7.719], [2.232, 3.178, 7.862], [0.012, 4.92, 7.806], [-2.184, 3.117, 7.911], [0.01, 6.6, 9.872], [-4.332, 6.337, 9.795], [-0.181, 0.03, 9.837], [-6.69, 7.695, 10.128], [-2.302, 7.877, 10.234], [-2.214, 1.594, 10.305], [-4.682, 4.316, 11.6], [-4.688, 10.917, 11.742], [-0.28, 4.92, 11.965], [-6.265, 8.204, 12.758], [1.992, 4.472, 13.248], [-8.217, 6.368, 13.584], [-1.373, 1.694, 13.74], [-3.618, 8.073, 13.725], [-3.51, 3.32, 13.764], [-1.379, 6.547, 13.786], [-5.864, 5.028, 13.814], [1.007, 2.528, 14.98], [-1.326, 8.948, 15.105], [-3.59, 10.492, 15.156], [-1.281, 4.087, 15.156], [0.893, 7.3, 15.172], [3.105, 5.731, 15.247], [-3.542, 5.692, 15.208], [-5.759, 7.288, 15.267], [-8.027, 6.554, 16.604], [0.911, 4.868, 16.578], [-1.309, 1.731, 16.638], [-3.538, 8.09, 16.619], [-1.298, 6.496, 16.619], [-5.79, 9.687, 16.644], [-3.56, 3.312, 16.643], [-5.827, 4.906, 16.665], [0.91, 2.527, 18.096], [3.147, 5.714, 18.069], [-1.316, 4.128, 18.075], [0.914, 7.3, 18.081], [-3.551, 5.718, 18.07], [-1.342, 8.891, 18.079], [-5.782, 7.315, 18.108], [-3.574, 10.505, 18.071], [-1.342, 1.734, 19.567], [0.909, 4.918, 19.509], [-3.558, 3.319, 19.526], [-1.331, 6.512, 19.547], [-5.812, 4.925, 19.504], [-3.557, 8.102, 19.575], [-8.049, 6.524, 19.537], [-5.806, 9.708, 19.55], [0.899, 7.323, 21.031], [-1.34, 4.141, 21.0], [-1.315, 8.915, 20.977], [-3.592, 5.706, 21.01], [-3.561, 10.505, 20.979], [-5.826, 7.31, 21.004], [3.117, 5.726, 21.0], [0.884, 2.554, 21.024]]}}], "notes_on_the_results": {"notes": ["in cells 1, 2, 3 and 4 the two interfaces together are rich in the semiconductor's anions, as the search could choose among a face's endings and add atoms; a real contact with fewer to draw on could have another barrier", "the search could add or remove atoms at the chemical potentials given, as if from a reservoir, and the interface energy includes what that gained; had the two crystals been their only source, with pure elements left over or the alloy's proportions shifted, the same cells would give 1.13 J/m², or less if those elements reacted in turn"]}, "run_times": ["structure search with the learned potential PET-MAD, 6 runs (139 to 198 atoms): 950 to 1,201 s each on 16 vCPUs (AMD EPYC, Intel Xeon).", "r²SCAN relaxation in our DFT code (196 atoms): 356 s on 60 vCPUs (AMD EPYC).", "r²SCAN single point in our DFT code (196 atoms): 554 s on 60 vCPUs (AMD EPYC).", "r²SCAN relaxation in our DFT code, 3 runs (139 to 186 atoms): 128 to 200 s each on 16 vCPUs (AMD EPYC, Intel Xeon).", "r²SCAN single point in our DFT code (186 atoms): 101 s on 60 vCPUs (AMD EPYC).", "r²SCAN single point in our DFT code, 2 runs (139 to 140 atoms): 125 to 140 s each on 16 vCPUs (Intel Xeon)."]}